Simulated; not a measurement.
{"formula": "NaBO2", "space_group": "R-3c", "property": "a structure, formation energy and energy above competing phases from up to four learned potentials", "method": {"name": "a look by learned potentials, starting from the crystal as relaxed in r²SCAN", "program": "UPET 0.3.1; MACE 0.3.16; ASE 3.30", "run_in": "the learned potential PET-MAD", "as_run": ["Learned potentials relaxed the crystal again, with its symmetry kept, so the structure and all values here come from their relaxations and not from DFT's. They give no moments and no gap. This is PET-MAD's structure."], "in_general": "Up to four learned potentials, and not DFT, relax the crystal, its elements and its likeliest competing phases: PET-MAD 1.6 and PET-OMATPES, which learned r²SCAN, and PET-OMat and MACE-MPA-0, which learned PBE. The first that suits it gives the values. None has dispersion or tells magnetic orders apart. For nine in ten dense, nonmagnetic crystals, volume was within 1% of r²SCAN's, and energy above competing phases within 25 meV per atom. ASE relaxes each structure, and our own scripts compare their energies. A gas is taken as a solid, with a fixed correction to r²SCAN's gas in the potentials that learned that functional."}, "notes": ["potential | learned from | space group | volume (Å³ per atom) | formation energy (eV per atom) | height above the lowest mixture (meV per atom)", "Fixed settings of the potentials' relaxations of a crystal and its competing phases, unless a run says otherwise: BFGS moves the atoms and the cell together, in steps of up to 0.15 Å, until the forces are under 0.003 eV/Å or ten energies in a row lie within 0.04 meV per atom. It stops after 300 steps, or fewer in a cell of over 20 atoms, and has then settled only if its energy moved by under 2 meV per atom in the last fifth of those steps."], "structure": {"cell": {"a": 11.861, "c": 6.346}, "sites": [["Na", "18e", 0.4376, 0, 0.25], ["B", "18e", 0.1213, 0, 0.25], ["O", "18e", 0.2315, 0, 0.25], ["O", "18e", 0.8834, 0, 0.25]], "relaxed_in": "r²SCAN", "starting_structure": "a calculated one from the Materials Project"}, "values": {"volume_in_a_learned_potential_at_its_own_relaxed_structure_in_Å³_per_atom": 10.7, "formation_energy_in_a_learned_potential_at_its_own_relaxed_structures_in_eV_per_atom": -2.444, "energy_above_competing_phases_in_a_learned_potential_at_its_own_relaxed_structures_in_meV_per_atom": -24}, "notes_on_the_results": {"notes": ["Learned potentials relaxed the crystal again, with its symmetry kept, so the structure and all values here come from their relaxations and not from DFT's. They give no moments and no gap. This is PET-MAD's structure.", "Relaxed NaBO₂: space group R-3c, 24 atoms in the primitive cell, 10.70 Å³ per atom, 2.55 g/cm³", "{\"group\": \"R-3c\", \"cell\": {\"a\": 11.841, \"c\": 6.345}, \"sites\": [[\"Na\", \"18e\", 0.4371, 0, 0.25], [\"B\", \"18e\", 0.1214, 0, 0.25], [\"O\", \"18e\", 0.2318, 0, 0.25], [\"O\", \"18e\", 0.8832, 0, 0.25]]}", "Neighbours: Na has 7 O at 2.43 to 2.59 Å. B has 3 O (1 at 1.31 and 2 at 1.41 Å). O1 has 1 B at 1.31 Å and 5 Na (1 at 2.43, 2 at 2.44 and 2 at 2.59 Å). O2 has 2 B at 1.41 Å (124° apart) and 2 Na at 2.46 Å. The shortest Na–B distance is 2.83 Å and Na–Na 3.00 Å.", "PET-MAD | r²SCAN | R-3c | 10.70 | −2.444 | −24", "PET-OMATPES | r²SCAN | R-3c | 10.65 | −2.434 | −24", "PET-OMat | PBE | R-3c | 11.41 | −2.263 | −25", "MACE-MPA-0 | PBE | R-3c | 11.51 | −2.227 | −24", "Each potential's energies are on its own scale. It relaxed the elements too, and the listed phases that were likeliest to compete: 7 compounds of other formulas. In PET-MAD the energy above these competing phases is −24 meV per atom, which is the height above the mixture.", "In each potential, the lowest mixture is 54% Na₂B₄O₇ (from the Materials Project, space group P-1) and 46% Na₄B₂O₅ (from the Materials Project, space group C2/c), by atoms.", "Relaxing the crystal took 12 steps in PET-MAD, 14 steps in PET-OMATPES (from PET-MAD's result), 20 steps in PET-OMat and 20 steps in MACE-MPA-0."]}, "run_times": {"this_calculation": ["The learned potentials MACE-MPA-0, PET-MAD, PET-OMat and PET-OMATPES, relaxation in each, 12 runs: from 16 s (1 atom) to 6.0 min (108 atoms) on 4 vCPUs, summing to 21 min.", "The learned potentials MACE-MPA-0, PET-MAD, PET-OMat and PET-OMATPES, relaxation in each (166 atoms): 5.0 min on 16 vCPUs (AMD EPYC).", "Together these used 2.8 vCPU-hours."]}}